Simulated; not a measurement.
{"formula": "Li2Yb5O4(BO3)3", "space_group": "P2_1/m", "property": "orbital make-up of the electronic states", "method": {"name": "r²SCAN, with Löwdin's projections of the states", "program": "our DFT code", "known_error": "In our tests on 61 crystals, our DFT code and VASP agreed within 0.05 eV on a centre and 1 point on a share nine times in ten, but another choice of orbitals often changes a share by 10 to 60% of itself, and typically moves a centre by 0.1 eV, or by 0.3 for an early metal's d and 0.7 for a metal's p."}, "notes": ["Our DFT code projects the states on free atoms' orbitals, made orthogonal by Löwdin's method, and our own script averages over energy, so counts and shares are approximate.", "The values leave out spin–orbit coupling.", "The remaining notes are on the crystal's structure and ground state.", "r²SCAN binds trivalent Yb too weakly, by about 0.6 eV for each Yb atom beyond its usual error, and divalent YbCl₂ by 0.4, in our tests against measurement. It also puts Yb's filled 4f levels too high, which narrows the gap of a compound of divalent Yb or closes it.", "Beside the open 4f shell of trivalent Ce, Eu or Yb, the gap in r²SCAN usually opens at the 4f levels, and was 4 to 8 times too narrow in our tests on five oxides.", "With spin–orbit coupling a gap in r²SCAN is usually too narrow, so it needn't be nearer the real one than the gap without.", "r²SCAN can choose the wrong magnetic order, or give one to a crystal that really has none."], "caution": "The crystal's structure or ground state is in some doubt; see the notes after the results.", "structure": {"cell": {"a": 10.101, "b": 3.518, "c": 15.563, "beta": 105.1}, "sites": [["Li", "2e", 0.1144, 0.25, 0.054], ["Li", "2e", 0.7419, 0.25, 0.749], ["Yb", "2e", 0.0198, 0.25, 0.3013], ["Yb", "2e", 0.1406, 0.25, 0.5622], ["Yb", "2e", 0.3121, 0.25, 0.7941], ["Yb", "2e", 0.5361, 0.25, 0.3722], ["Yb", "2e", 0.6441, 0.25, 0.9988], ["B", "2e", 0.4066, 0.25, 0.1834], ["B", "2e", 0.7133, 0.25, 0.5765], ["B", "2e", 0.9094, 0.25, 0.1098], ["O", "2e", 0.0403, 0.25, 0.1615], ["O", "2e", 0.1101, 0.25, 0.7038], ["O", "2e", 0.3313, 0.25, 0.0963], ["O", "2e", 0.3458, 0.25, 0.2525], ["O", "2e", 0.3505, 0.25, 0.6548], ["O", "2e", 0.4197, 0.25, 0.9378], ["O", "2e", 0.5491, 0.25, 0.2078], ["O", "2e", 0.5804, 0.25, 0.5843], ["O", "2e", 0.7359, 0.25, 0.4925], ["O", "2e", 0.7962, 0.25, 0.1478], ["O", "2e", 0.8221, 0.25, 0.6523], ["O", "2e", 0.8779, 0.25, 0.0182], ["O", "2e", 0.9856, 0.25, 0.4321]], "relaxed_in": "r²SCAN", "starting_structure": "a measured one from the Crystallography Open Database"}, "values": {"filled_shells": null, "shares_of_the_band_edges_percent": null}, "ground_state": {"method": "r²SCAN", "program": "our DFT code", "energy_above_hull_meV_per_atom": 11, "magnetic_order": "ferrimagnetic", "kind_of_order_is_decided_in_this_method": false}, "notes_on_the_results": {"notes": ["A run for this analysis departs from the ground state's: a moment differs by 1.84 μB. So one of the two isn't converged, or they are in different states. For that reason its figures, which follow, don't count as the crystal's values. Filled states per atom, of the shells that this analysis covers, with their centre, and in brackets their mean energies around the 10% and the 90% mark: Yb 5d, 1.1 electrons at −3.50 eV (−5.87 to −1.60); Yb 4f, 13.1 electrons at −1.53 eV (−2.68 to −0.52); B 2p, 1.1 electrons at −5.18 eV (−5.83 to −3.64); O 2p, 4.9 electrons at −3.10 eV (−5.89 to −1.15). Energies are from the valence-band top, and states are counted down to −12 eV. A shell may have gaps between its marks, and a little weight in a distant band can pull either one far out. The d shell of Yb is wide enough to take in part of its neighbours' states, so its count can be too high.", "A run for this analysis departs from the ground state's: a moment differs by 1.84 μB. So one of the two isn't converged, or they are in different states. For that reason its figures, which follow, don't count as the crystal's values. States within 0.3 eV of the valence-band top: 76% Yb 4f, 21% O 2p and 1% Yb 5d. The highest filled state itself is 65% Yb 4f, 32% O 2p and 1% Yb 5d. States within 0.3 eV of the conduction-band bottom: 90% Yb 4f, 8% O 2p and 1% Yb 5d. The lowest empty state itself is 91% Yb 4f, 7% O 2p and 1% Yb 5d. The analysis covers only Yb 5d, Yb 4f, B 2p and O 2p, so any other shell, such as the s of Li and Yb, counts among the other orbitals, however large its part. The other spin's edge lies 0.01 eV below the top and 0.04 eV above the bottom. The top and the bottom have the same spin.", "The remaining notes are on the crystal's structure and ground state.", "The magnetic order is undecided, since the lowest states are too close to rank with confidence.", "The ground state's band edges weren't searched for again with spin–orbit coupling, so its gap with that may be too wide."]}, "run_times": {"this_property": ["Our DFT code, r²SCAN single point with density of states, with its SCF unconverged, 2 runs (46 atoms, 384-point k-mesh for the density of states, spin-polarised): 18 min (72 k-points) and 47 min (180 k-points) on 16 vCPUs (AMD EPYC).", "Our DFT code, r²SCAN single point with density of states, 2 runs (46 atoms, 384-point k-mesh for the density of states, spin-polarised): 50 min (72 k-points) and 2.3 h (180 k-points) on 32 vCPUs.", "Together these used 117 vCPU-hours."]}}